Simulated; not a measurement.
{"formula": "Tl2Zr2S5", "space_group": "C2/c", "property": "relaxed structure and formation energy", "method": {"name": "r²SCAN+rVV10", "program": "our DFT code"}, "notes": ["A learned potential took the relaxation's first steps, and DFT finished it. No distortion of lower symmetry was looked for, except any that an order of spins or orbitals brings, so the crystal may be unstable against one.", "The values with spin–orbit coupling rest on a further run, with no atom moved. All the others leave it out. In our tests on six compounds, our DFT code and VASP differed by 0.01 eV per atom on average in the coupling's effect on the formation energy.", "The hull is built from a list of measured and predicted phases of these elements, in the same method. Most of those were relaxed by a learned potential and then loosely by DFT, which in a few left the potential's cell as it was.", "In our tests the cohesive energies of 22 transition metals missed by 0.4 eV per atom on average, and a compound carries its elements' errors in proportion.", "Without spin–orbit coupling, which lowers free atoms of Tl, Pb, Bi and Po, the cohesive energy is too high.", "A label such as S1 counts that element's sites, in the structure's order.", "The formation energy is relative to hcp Tl, ω-Zr (lower in r²SCAN+rVV10 than its usual form) and orthorhombic S₈.", "Our list of phases has no other structure of this formula, so none was compared.", "The gap in r²SCAN+rVV10 is typically 20 to 30% too narrow, by our tests."], "values": {"formation_energy_eV_per_atom": -1.316, "energy_above_hull_meV_per_atom": 68, "cohesive_energy_eV_per_atom": 4.88, "band_gap_eV": 1.9, "gap_is_direct": false, "least_direct_gap_eV": 2.09, "density_g_per_cm3": 5.33, "volume_Å3_per_atom": 26.02, "magnetic_order": "none", "formation_energy_with_spin_orbit_eV_per_atom": -1.281, "band_gap_with_spin_orbit_eV": 1.87, "least_direct_gap_with_spin_orbit_eV": 2.05, "dimensions_of_bonding": 3, "is_polar": false, "nearest_neighbours_Å": {"Zr–S": 2.42, "Tl–S": 3.03}, "neighbours": {"Tl": "6 S at 3.03 to 3.37 Å [2 more S at 3.71 to 3.77 Å]", "Zr": "5 S at 2.42 to 2.58 Å [ZrS₅ trigonal bipyramid]", "S1": "2 Zr at 2.51 Å (124° apart) and 2 Tl at 3.27 Å", "S2": "2 Zr at 2.49 and 2.51 Å (96° apart) and 2 Tl at 3.03 and 3.18 Å", "S3": "2 Zr at 2.42 and 2.58 Å (92° apart) and 3 Tl (1 at 3.20, 1 at 3.29 and 1 at 3.37 Å)"}, "shortest_distances_of_other_pairs_Å": {"Zr–Zr": 3.6}, "lowest_mixture_of_other_formulas": [{"formula": "Tl2ZrS3", "space_group": "P2_1/m", "share_of_atoms": 0.667, "formation_energy_eV_per_atom": -1.178, "structure_is_from": "the Materials Project"}, {"formula": "ZrS2", "space_group": "P-3m1", "share_of_atoms": 0.333, "formation_energy_eV_per_atom": -1.796, "structure_is_from": "the Materials Project"}], "energy_above_that_mixture_meV_per_atom": 68}, "structure": {"cell": {"a": 11.042, "b": 7.351, "c": 12.13, "beta": 107.94}, "sites": [["Tl", "8f", 0.203, 0.1646, 0.3111], ["Zr", "8f", 0.0895, 0.3326, 0.9405], ["S", "4e", 0, 0.8279, 0.25], ["S", "8f", 0.0144, 0.3628, 0.1129], ["S", "8f", 0.2023, 0.0433, 0.0428]], "relaxed_in": "r²SCAN+rVV10", "before_relaxation": {"source": "a calculated one from the Open Quantum Materials Database", "space_group": "C2/c", "cell": {"a": 11.183, "b": 7.508, "c": 12.22, "beta": 108.12}, "sites": [["Tl", "8f", 0.2007, 0.1686, 0.3127], ["Zr", "8f", 0.0906, 0.3353, 0.9403], ["S", "4e", 0, 0.8212, 0.25], ["S", "8f", 0.013, 0.3644, 0.1112], ["S", "8f", 0.2014, 0.0487, 0.0432]]}}, "notes_on_the_results": {"notes": ["Through its 6 S, Tl shares a face with 1 Tl, edges with 1 Tl and 3 Zr, and corners with 4 Tl (Tl–S–Tl 78 to 167°) and 6 Zr. Through its 5 S, Zr shares edges with 3 Tl and 2 Zr, and corners with 6 Tl and 1 Zr (Zr–S–Zr 124°).", "No moments survive from a start with parallel spins.", "The band gap is indirect, from a point near k = (0, 0.25, 0) to a point near k = (0.97, 0.19, 0). The least direct gap lies at a point near k = (0, 0.31, 0.08). Here k is in the reciprocal axes of the conventional cell."], "on_the_method": {"known_error": "On compounds with a large volume per atom in our tests, it missed measured formation enthalpies by 0.06 eV per atom and volumes by 1.7% on average. Its competing phases and elements may have used any of our builds. Put on one zero, their energies agreed within 0.13 meV per atom in nine of ten, but about one magnetic run in fifty ended in another state."}}, "run_times": {"relaxation_and_ground_state": ["The learned potential PET-MAD, first guess at the structure, which DFT may not use (18 atoms): 17 s on 4 vCPUs (AMD EPYC).", "Our DFT code, r²SCAN+rVV10 single point (18 atoms, 24 k-points, spin-polarised): 12 s on 16 vCPUs (Intel Xeon).", "Our DFT code, r²SCAN+rVV10 single point (18 atoms, 16 k-points): 14 s on 4 vCPUs (Intel Xeon).", "Our DFT code, r²SCAN+rVV10 relaxation, 2 runs (18 atoms): 12 s (96 k-points, 2 steps) and 21 s (24 k-points, 9 steps) on 16 vCPUs.", "Our DFT code, r²SCAN+rVV10 single point with band energies, 3 runs (18 atoms, 24 k-points): from 10 s (bands at 53 k-points) to 16 s (bands at 49 k-points) on 16 vCPUs (Intel Xeon), summing to 37 s.", "Our DFT code, r²SCAN+rVV10+SOC single point with band energies (18 atoms, 16 k-points, bands at 15 k-points): 29 s on 16 vCPUs (Intel Xeon).", "Together these used 32 vCPU-minutes."]}}